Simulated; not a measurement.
{"material": "amorphous B₅₈Si₂₇Al₁₅ oxide", "family": "silicate glasses and oxynitrides", "design": {"base": "B", "second": "Si", "second_percent": 27, "third": "Al", "third_percent": 15, "fourth": null, "fourth_percent": 0, "nitrogen": 0}, "nominal_atomic_percent": {"Al": 5.69, "B": 22.01, "O": 62.05, "Si": 10.25}, "method": "One cell of this glass, which learned potentials quenched from the melt and DFT then relaxed. One cell's values scatter about the glass's. Springs kept the hot anions from pairing. So fast a quench leaves more disorder than a real glass has, and the composition may really crystallise or unmix. VASP then calculated the cells in r²SCAN+rVV10 at one k-point, without spin. A cell counts as relaxed if no force is over 0.15 eV/Å. A learned potential proposes how the ions follow a strain or a field, and directions in which it slides are pinned. That can leave one cell's modulus a fifth too high. The moduli are Voigt's averages, an upper bound. Neighbours are counted within 1.32 times the cation's usual distance to its three nearest anions, and their means are over the cations. The mean bond length averages each kind of bond's median. The formation energy is from the elements' crystals and molecules, whose runs had their own cutoff and k-meshes, with no correction. The electrons' responses are plain r²SCAN's. The spectrum is of independent electrons on a finer mesh, with the empty bands raised by HSE06's shift. Tauc's line is fitted where α is 30,000 to 200,000 per cm, and no gap is given where it ends well below the cells' lowest transitions. The index is at 633 nm, from ε∞ in a finite field, with that spectrum's dispersion.", "check_against_measurements": {"summary": "Against measurements on dense films and bulk glasses of oxides and oxynitrides, this method's mean error, and its root-mean-square error in a change, were: density 1% low and 5% (45 cases); Young's modulus 18% low and 21% (29 cases); index 1% high and 3% (34 cases); dielectric constant κ 3% low and 37% (76 cases); Tauc gap 13% low and 23% (31 cases, and 1 with no value). Over amorphous materials of all sorts, they were 1% high and 2% for 50 bond lengths, and 1% high and 13% for 53 coordination numbers. No formation energy or thermal conductivity was compared.", "properties": {"density": {"bar": "met", "least_change_taken_as_resolved": "12%"}, "Young's modulus": {"bar": "missed, with an error in a change of 21% (23% among films), against a bar of 11% and 64% for predicting no change", "least_change_taken_as_resolved": "26%"}, "refractive index": {"bar": "missed, with an error in a change of 4.1% among films, against a bar of 3.5% and 19% for predicting no change", "least_change_taken_as_resolved": "7%"}, "dielectric constant κ": {"bar": "missed, with an error in a change of 37% (45% among films), against a bar of 15% and 90% for predicting no change", "least_change_taken_as_resolved": "57%"}, "Tauc gap": {"bar": "missed, with an error in a change of 23%, against a bar of 9% and 39% for predicting no change", "least_change_taken_as_resolved": "26%"}, "mean bond length": {"bar": "missed, with an error in a change of 2.7% among films, against a bar of 2% and 22% for predicting no change", "least_change_taken_as_resolved": "4%"}, "mean coordination number": {"bar": "missed, with an error in a change of 13% (15% among films), against a bar of 10% and 69% for predicting no change", "least_change_taken_as_resolved": "17%"}}}, "atoms_in_the_cell": {"Al": 6, "B": 22, "O": 62, "Si": 10}, "density_g_per_cm3": 2.118, "youngs_modulus_gpa": 37.958, "mean_coordination": 3.447, "mean_bond_length_angstrom": 1.512, "formation_energy_ev_per_atom": -2.742, "static_dielectric_constant": 4.048, "refractive_index": 1.489, "tauc_gap_ev": 7.461, "bulk_modulus_gpa": 23.021, "shear_modulus_gpa": 15.49, "electronic_dielectric_constant": 2.193, "hse06_gap_between_levels_at_gamma_ev": 6.586, "failures": [], "structure_from_the_learned_potential": {"cubic_cell_side_angstrom": 10.915, "positions_angstrom": {"Al": [[8.629, 2.52, 9.917], [3.691, 7.897, 6.429], [5.629, 5.78, 4.813], [8.697, 1.964, 1.97], [10.63, 10.455, 3.182], [0.656, 3.3, 8.651]], "B": [[5.548, 8.593, 5.272], [7.988, 5.148, 5.527], [9.956, 6.348, 1.347], [7.734, 6.235, 0.384], [10.385, 0.108, 0.62], [1.101, 7.39, 5.517], [2.838, 6.006, 4.37], [3.726, 1.645, 0.522], [7.342, 7.595, 9.328], [10.913, 5.656, 7.106], [10.249, 9.088, 5.447], [1.261, 5.908, 2.266], [7.698, 0.194, 8.881], [5.705, 7.239, 1.182], [5.172, 1.801, 7.606], [4.042, 4.663, 9.368], [10.609, 8.726, 1.063], [6.337, 3.646, 8.859], [5.748, 9.47, 9.39], [6.358, 7.921, 3.18], [3.148, 2.271, 9.112], [5.828, 2.182, 1.568]], "O": [[5.211, 1.111, 6.398], [1.8, 1.944, 8.297], [2.46, 8.136, 10.473], [4.407, 9.678, 9.485], [3.316, 0.999, 1.676], [7.507, 3.747, 9.509], [0.243, 1.071, 0.066], [6.284, 6.624, 3.474], [8.085, 6.504, 5.82], [4.983, 2.206, 0.467], [10.393, 9.752, 0.152], [9.468, 2.841, 0.583], [2.658, 0.134, 6.473], [0.359, 3.162, 4.592], [7.669, 7.794, 8.029], [3.153, 3.699, 9.02], [7.125, 2.065, 1.365], [8.956, 2.554, 3.523], [9.655, 0.403, 1.824], [6.261, 8.273, 9.843], [6.269, 8.904, 4.208], [0.13, 0.318, 7.239], [0.869, 0.754, 3.55], [9.753, 9.968, 4.592], [2.878, 1.754, 10.413], [0.695, 3.667, 10.328], [5.287, 2.236, 2.842], [6.184, 2.65, 7.903], [0.674, 8.629, 5.268], [1.987, 6.127, 1.151], [9.939, 2.361, 8.572], [8.073, 6.743, 10.079], [3.963, 5.362, 4.579], [9.396, 1.952, 6.01], [6.523, 10.404, 8.807], [0.819, 2.905, 1.99], [6.755, 4.624, 5.376], [2.764, 2.569, 3.73], [3.57, 5.804, 9.963], [5.374, 4.606, 9.077], [4.597, 9.444, 5.915], [4.141, 1.544, 8.429], [4.344, 7.263, 1.148], [5.279, 7.329, 5.821], [10.824, 5.755, 2.223], [9.849, 6.223, 7.764], [9.551, 8.587, 6.497], [6.407, 6.179, 0.72], [10.277, 7.472, 0.647], [9.158, 4.47, 5.4], [8.443, 0.253, 7.727], [8.704, 5.804, 1.241], [6.324, 8.306, 1.879], [0.619, 4.556, 7.507], [1.93, 10.22, 8.878], [0.462, 6.328, 5.974], [4.026, 0.318, 4.17], [2.543, 7.176, 5.259], [8.064, 0.879, 9.976], [1.857, 5.786, 3.495], [3.011, 8.035, 7.934], [0.153, 9.01, 2.299]], "Si": [[8.832, 7.264, 7.037], [9.669, 3.036, 4.851], [3.107, 6.794, 0.216], [2.955, 9.021, 9.22], [1.658, 0.401, 7.735], [3.853, 1.541, 3.115], [1.176, 2.317, 3.48], [0.221, 2.656, 0.529], [4.096, 0.161, 5.753], [9.688, 1.203, 7.374]]}}, "structure_relaxed_by_dft": {"cubic_cell_side_angstrom": 10.945, "positions_angstrom": {"Al": [[8.677, 2.526, 9.953], [3.705, 7.921, 6.436], [5.628, 5.791, 4.812], [8.726, 1.968, 1.977], [10.653, 10.497, 3.198], [0.663, 3.303, 8.683]], "B": [[5.558, 8.617, 5.27], [8.007, 5.172, 5.533], [9.984, 6.347, 1.339], [7.758, 6.232, 0.365], [10.425, 0.106, 0.622], [1.114, 7.414, 5.544], [2.84, 6.03, 4.377], [3.738, 1.638, 0.531], [7.36, 7.621, 9.347], [10.937, 5.666, 7.135], [10.279, 9.121, 5.468], [1.273, 5.921, 2.258], [7.727, 0.21, 8.923], [5.723, 7.247, 1.168], [5.185, 1.805, 7.639], [4.053, 4.671, 9.409], [10.628, 8.752, 1.078], [6.361, 3.648, 8.902], [5.762, 9.506, 9.416], [6.359, 7.943, 3.172], [3.16, 2.273, 9.153], [5.848, 2.181, 1.577]], "O": [[5.218, 1.1, 6.434], [1.802, 1.943, 8.327], [2.475, 8.161, 10.493], [4.416, 9.698, 9.472], [3.324, 1.001, 1.694], [7.541, 3.737, 9.542], [0.257, 1.074, 0.074], [6.27, 6.648, 3.478], [8.108, 6.531, 5.831], [5.003, 2.188, 0.471], [10.435, 9.78, 0.157], [9.507, 2.839, 0.591], [2.662, 0.135, 6.498], [0.361, 3.187, 4.594], [7.688, 7.823, 8.046], [3.159, 3.705, 9.066], [7.151, 2.088, 1.387], [8.998, 2.551, 3.532], [9.691, 0.411, 1.826], [6.286, 8.311, 9.869], [6.265, 8.934, 4.199], [0.123, 0.325, 7.258], [0.865, 0.768, 3.565], [9.79, 10.014, 4.617], [2.888, 1.751, 10.451], [0.696, 3.67, 10.36], [5.294, 2.233, 2.852], [6.197, 2.66, 7.931], [0.676, 8.652, 5.29], [2.007, 6.139, 1.147], [9.974, 2.365, 8.607], [8.09, 6.763, 10.097], [3.962, 5.376, 4.591], [9.443, 1.987, 6.038], [6.544, 10.463, 8.874], [0.844, 2.914, 1.993], [6.767, 4.651, 5.393], [2.772, 2.578, 3.749], [3.575, 5.827, 9.973], [5.393, 4.599, 9.151], [4.603, 9.47, 5.92], [4.154, 1.552, 8.464], [4.363, 7.271, 1.128], [5.288, 7.35, 5.821], [10.864, 5.746, 2.2], [9.859, 6.237, 7.772], [9.578, 8.61, 6.513], [6.434, 6.187, 0.715], [10.283, 7.498, 0.668], [9.179, 4.493, 5.391], [8.456, 0.282, 7.753], [8.738, 5.786, 1.211], [6.344, 8.317, 1.865], [0.595, 4.553, 7.535], [1.929, 10.239, 8.891], [0.495, 6.348, 6.019], [4.025, 0.327, 4.194], [2.556, 7.207, 5.27], [8.126, 0.882, 10.02], [1.854, 5.835, 3.5], [3.022, 8.056, 7.939], [0.126, 9.046, 2.321]], "Si": [[8.848, 7.292, 7.05], [9.701, 3.056, 4.861], [3.117, 6.812, 0.204], [2.957, 9.038, 9.23], [1.654, 0.401, 7.757], [3.858, 1.544, 3.133], [1.181, 2.331, 3.491], [0.232, 2.662, 0.537], [4.103, 0.157, 5.777], [9.715, 1.218, 7.397]]}}, "run_times": ["melt and quench on the learned potential PET-MAD-S 1.6 (with VASP's single points, to correct its pressure), 6 runs (100 to 103 atoms): 6,449 to 7,843 s each on 4 vCPUs (AMD EPYC).", "r²SCAN+rVV10 relaxation in VASP, 6 runs (100 to 103 atoms): 244 to 1,095 s each on 16 vCPUs (AMD EPYC, Intel Xeon).", "r²SCAN response to a field in VASP, 4 runs (100 to 103 atoms): 1,225 to 1,592 s each on 16 vCPUs (AMD EPYC).", "r²SCAN response to a field in VASP (again, by damped steps, as the Born charges had missed their sum rule), 3 runs (100 to 103 atoms): 793 to 2,776 s each on 16 vCPUs (AMD EPYC, Intel Xeon).", "r²SCAN+rVV10 force constants in VASP, 4 runs (100 to 103 atoms): 430 to 1,077 s each on 16 vCPUs (AMD EPYC, Intel Xeon).", "r²SCAN+rVV10 elastic constants in VASP, 6 runs (100 to 103 atoms): 803 to 1,538 s each on 16 vCPUs (AMD EPYC, Intel Xeon).", "HSE06 levels in VASP, 4 runs (100 to 103 atoms): 80 to 134 s each on 16 vCPUs (AMD EPYC, Intel Xeon).", "r²SCAN optical spectrum in VASP, 4 runs (100 to 103 atoms): 323 to 705 s each on 16 vCPUs (AMD EPYC, Intel Xeon)."]}